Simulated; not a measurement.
{"property": "hyperfine couplings of a paramagnetic defect, as ESR and ENDOR would see them", "host": "rutile GeO₂", "formula": "GeO2", "defect": "Zn on a site of Ge", "symbol": "Zn_Ge", "charge": 1, "spin_S": "3/2", "method": "Every coupling is calculated by DFT, and not measured, in the plane-wave PAW program VASP 6.6.1 (a patched build), with the tensors as in Szász, Hornos, Marsman and Gali (Phys. Rev. B 88, 075202). Each is under its method's name: the screened hybrid HSE06; DD-PBE0, an unscreened hybrid with a share of 1/ε∞ = 0.249 of exact exchange (with ε∞ from r²SCAN in our DFT code); the meta-GGA r²SCAN; or the GGA PBEsol. With less exact exchange a trapped carrier tends to spread further. The cell has 144 sites, on r²SCAN's lattice from our DFT code, with the Γ point alone, a cutoff of 400 eV and the PAW files Ge_d_GW, O and Zn_GW. The starting structure and the spin came from an earlier search over sites, shapes and spins, in r²SCAN and HSE06 in our DFT code. HSE06 relaxed it at that spin, aiming at forces under 0.05 eV/Å. Each method was then made self-consistent at that one structure and spin, from HSE06's orbitals. The contact term includes VASP's perturbative term for the core's polarisation at O, which VASP finds with a GGA's potential in every method. It leaves out the frozen core's polarisation at Ge and Zn. No zero-field splitting is given, since this method can't give one for spins on heavier atoms or on separate anions. The calculation is scalar-relativistic, with no spin–orbit coupling, and so has no g shift and no orbital term. It has no vibrations either. Nuclear spins, moments and abundances are from EasySpin's table, after Stone (IAEA INDC(NDS)-0658 and 0650). For Zn the quadrupole moment is from Stone's later table (INDC(NDS)-0833).", "lab_check": "For nuclei other than transition-metal guests' own, the method passed its check against 73 measured couplings of 45 centres: HSE06's median error in a coupling's size was 7%, with 65 within 30%. DD-PBE0's was 7%, r²SCAN's 10% and PBEsol's 19%. HSE06's median error in 16 measured quadrupole couplings' sizes was 8%, and 58 of 71 centres had the point group of their source's model. Signs weren't checked, and many of the measured values were read from abstracts or from others' tables. Another 8 measured centres have no finished calculation.", "known_error": "In tests in HSE06 on a few centres, the largest coupling of the atom with the most spin changed by up to 7% in a cell twice as large (5 centres, in SiC, AlN, Si₃N₄ and HfO₂), by up to 3% with a higher cutoff and finer grids (9 centres), and by under 1% when relaxed further (10). In the first two of those tests, weaker couplings changed by up to 11% and 6%. All of those were at the Γ point. For five more centres in smaller cells of InGaZnO₄, In₂O₃ and ZnO, three of them at a mean-value point, the higher cutoff and finer grids changed none by over 4%. In narrower gaps the spin reaches further, and the errors are larger: for Se⁺ in Si, in PBEsol, 512 sites on a mesh changed the nearest Si's coupling by about 20%, and a weaker one by over a factor of two. Each PAW file was tested on a few small radicals or free ions, against all-electron X2C in PySCF in the same functional, with the coupling's operator by our own code. Each isotope below has VASP's error in a for the worst test with s-like spin, and for the worst with pure p or d spin, whose a comes from polarisation alone, where there was such a test. Those errors are percentages of the all-electron HSE06 value, and a positive one lies on the side away from zero. With p or d spin, much of r²SCAN's and PBEsol's difference from HSE06 in a is this error in the core's treatment, so b and the atoms' spins compare the functionals more fairly. The field gradients weren't tested in that way. Quadrupole couplings of B, Zn, Ga, Ge and In may be somewhat off. Searching 47 defects again, with three times the random moves, found a state that was over 0.1 eV lower at 5 of their 154 stable charges (3%), all in oxides.", "definitions": "Couplings are for H = S·A·I, with the state's whole spin S, and include the sign of the isotope's magnetic moment. The isotropic part a is the contact term. The axial part b is half of the dipolar principal value of largest size, so an axial tensor has a + 2b along its axis and a − b across it. At g = 2, 28.0 MHz splits a line by 1 mT. Vzz is the electric field gradient's principal value of largest size, and η is |Vxx − Vyy|/|Vzz|. In the methods other than HSE06, b and Vzz are from the principal values whose axes lie nearest to HSE06's. An atom's spin is the net spin, in electrons, of all the space that is nearer to it than to any other atom, so a vacancy's is shared among its neighbours. The parts by angular momentum are those within its PAW sphere, which misses much of a diffuse orbital and can take in some of a neighbour's. Places are in Å from the defect's middle. They and the axes are in the Cartesian frame of the primitive cell below. A small v is a vacancy.", "notes": ["In PBEsol the spin on its main atom has another shape than in HSE06, so the electronic state there is probably another one.", "In PBEsol a level is partly filled, or a filled one lies above an empty one, so there the state isn't a gapped ground state at this spin.", "The a of Zn is rough here, as it leaves out the core's polarisation. VASP's term for that is 13% of it in HSE06, 13% of it in DD-PBE0, 21% of it in r²SCAN and 30% of it in PBEsol."], "structure_in_HSE06": {"in_words": "One Zn lies on a 6-fold site of Ge, with 6 O at 1.95 to 2.06 Å.", "atoms_as_element_x_y_z_spin": ["Zn 0.00 0.00 0.00 0.17", "O 0.86 -0.86 -1.52 0.20", "O -0.86 0.86 1.51 0.20", "O 1.38 1.38 0.00 0.15", "O -1.38 -1.38 0.00 0.15", "O 0.92 -0.92 1.59 0.82", "O -0.92 0.92 -1.59 0.82"]}, "spin_on_all_atoms_by_element": {"HSE06": {"Ge": -0.06, "O": 2.89, "Zn": 0.17}, "DD-PBE0": {"Ge": -0.06, "O": 2.89, "Zn": 0.17}, "r²SCAN": {"Ge": -0.09, "O": 2.91, "Zn": 0.18}, "PBEsol": {"Ge": -0.06, "O": 2.86, "Zn": 0.2}}, "isotopes": {"⁶⁷Zn": {"I": "5/2", "γ/2π_MHz/T": 2.669, "Q_barn": 0.122, "natural_abundance_percent": 4.1, "tests_on_radicals": {"with s-like spin": {"all_electron_a_in_HSE06_MHz": 577, "VASP's_error_percent": {"HSE06": -2, "r²SCAN": -1, "PBEsol": 0}}, "VASP's_error_in_b_in_HSE06_percent": 3}}, "¹⁷O": {"I": "5/2", "γ/2π_MHz/T": -5.774, "Q_barn": -0.0256, "natural_abundance_percent": 0.038, "tests_on_radicals": {"with s-like spin": {"all_electron_a_in_HSE06_MHz": -275, "VASP's_error_percent": {"HSE06": 3, "r²SCAN": 15, "PBEsol": 6}}, "with pure p spin": {"all_electron_a_in_HSE06_MHz": -58.8, "VASP's_error_percent": {"HSE06": 5, "r²SCAN": 69, "PBEsol": 19}}, "VASP's_error_in_b_in_HSE06_percent": 2}}, "⁷³Ge": {"I": "9/2", "γ/2π_MHz/T": -1.49, "Q_barn": -0.19, "natural_abundance_percent": 7.73, "tests_on_radicals": {"with s-like spin": {"all_electron_a_in_HSE06_MHz": -209, "VASP's_error_percent": {"HSE06": -3, "r²SCAN": -4, "PBEsol": 0}}, "with pure p spin": {"all_electron_a_in_HSE06_MHz": -60.2, "VASP's_error_percent": {"HSE06": -12, "r²SCAN": -18, "PBEsol": 1}}, "VASP's_error_in_b_in_HSE06_percent": -1}}}, "about_the_shells": "No symmetry was imposed on the runs. The approximate point group has those of the crystal's operations that keep the nearby atoms within 0.07 Å (0.2 Å in a flexible network, if its bonds match), and the main spins and their couplings within 15%, in HSE06 or on a mesh if one was run. Spins and tensors are averaged over it, since the supercell and its k-point often have less symmetry than the defect. Where they split like nuclei by more than that, the group found is too low. A shell is the nuclei of one element that lie about as far from the defect's middle and whose principal values match within about 5% of the largest, by symmetry or by chance. Its values are their mean, and its place, neighbours and axis are those of one of them. Only the defect's own atoms, those with the most spin and the most strongly coupled are given, and none that lies nearly as close to the defect's image in the next cell. The values are for one frozen structure, whose spin can be gathered on fewer atoms than ESR finds. A real centre that hops or tunnels between like distortions shows their average, and one on another of the host's sites may differ.", "approximate_point_group": "C2h", "shells": [{"nucleus": "⁶⁷Zn", "count": 1, "role": "the defect's own", "place_Å": "0.00 0.00 0.00", "from_the_nearest_atom_with_the_most_spin_Å": 2.06, "neighbours": "6 O at 1.95 to 2.06 Å", "spin_on_each_atom": {"HSE06": 0.168, "DD-PBE0": 0.169, "r²SCAN": 0.177, "PBEsol": 0.197}, "spin_in_its_sphere_in_HSE06": {"s": -0.021, "p": -0.026, "d": 0.21}, "isotropic_a_MHz": {"HSE06": -28.1, "DD-PBE0": -28.2, "r²SCAN": -19.4, "PBEsol": -14.3}, "axial_b_MHz": {"HSE06": -7.43, "DD-PBE0": -7.48, "r²SCAN": -5.37, "PBEsol": 0.53}, "principal_values_in_HSE06_MHz": [-43.0, -23.5, -18.0], "axis_of_b_in_HSE06": "0.54 -0.54 0.65", "quadrupole_coupling_eQVzz/h_MHz": {"HSE06": -15.9, "DD-PBE0": -16.0, "r²SCAN": -10.5, "PBEsol": 18.6}, "η_in_HSE06": 0.75}, {"nucleus": "¹⁷O", "count": 2, "role": "the one with the most spin in HSE06", "place_Å": "0.92 -0.92 1.59", "neighbours": "2 Ge at 1.93 to 1.95 Å and 1 Zn at 2.06 Å", "spin_on_each_atom": {"HSE06": 0.819, "DD-PBE0": 0.821, "r²SCAN": 0.585, "PBEsol": 0.464}, "spin_in_its_sphere_in_HSE06": {"s": 0.012, "p": 0.669}, "isotropic_a_MHz": {"HSE06": -17.1, "DD-PBE0": -17.0, "r²SCAN": -23.3, "PBEsol": -8.05}, "core's_part_of_a_in_HSE06_MHz": 35.6, "axial_b_MHz": {"HSE06": -41.6, "DD-PBE0": -41.7, "r²SCAN": -26.5, "PBEsol": -7.57}, "principal_values_in_HSE06_MHz": [-100, 24.6, 24.2], "axis_of_b_in_HSE06": "0.71 0.71 0.00", "quadrupole_coupling_eQVzz/h_MHz": {"HSE06": -11.9, "DD-PBE0": -12.0, "r²SCAN": -4.97, "PBEsol": 3.18}, "η_in_HSE06": 0.59}, {"nucleus": "¹⁷O", "count": 2, "place_Å": "-0.86 0.86 1.51", "from_the_nearest_atom_with_the_most_spin_Å": 2.53, "neighbours": "2 Ge at 1.84 to 1.89 Å and 1 Zn at 1.95 Å", "spin_on_each_atom": {"HSE06": 0.199, "DD-PBE0": 0.2, "r²SCAN": 0.207, "PBEsol": 0.171}, "spin_in_its_sphere_in_HSE06": {"s": 0.006, "p": 0.176}, "isotropic_a_MHz": {"HSE06": -11.0, "DD-PBE0": -10.9, "r²SCAN": -15.3, "PBEsol": -6.97}, "core's_part_of_a_in_HSE06_MHz": 9.47, "axial_b_MHz": {"HSE06": -11.0, "DD-PBE0": -11.1, "r²SCAN": -9.96, "PBEsol": -6.33}, "principal_values_in_HSE06_MHz": [-33.0, 0.32, -0.23], "axis_of_b_in_HSE06": "-0.39 0.39 0.83", "quadrupole_coupling_eQVzz/h_MHz": {"HSE06": 9.28, "DD-PBE0": 9.28, "r²SCAN": 8.54, "PBEsol": 7.62}, "η_in_HSE06": 0.1}, {"nucleus": "¹⁷O", "count": 2, "place_Å": "-1.38 -1.38 0.00", "from_the_nearest_atom_with_the_most_spin_Å": 2.84, "neighbours": "2 Ge at 1.86 Å and 1 Zn at 1.95 Å", "spin_on_each_atom": {"HSE06": 0.149, "DD-PBE0": 0.15, "r²SCAN": 0.111, "PBEsol": 0.112}, "spin_in_its_sphere_in_HSE06": {"s": 0.006, "p": 0.135}, "isotropic_a_MHz": {"HSE06": -12.9, "DD-PBE0": -12.9, "r²SCAN": -8.92, "PBEsol": -6.11}, "core's_part_of_a_in_HSE06_MHz": 7.18, "axial_b_MHz": {"HSE06": -7.62, "DD-PBE0": -7.67, "r²SCAN": -3.62, "PBEsol": -3.16}, "principal_values_in_HSE06_MHz": [-28.2, -6.44, -4.21], "axis_of_b_in_HSE06": "0.71 0.71 0.00", "quadrupole_coupling_eQVzz/h_MHz": {"HSE06": 8.51, "DD-PBE0": 8.51, "r²SCAN": 7.23, "PBEsol": 7.13}, "η_in_HSE06": 0.16}, {"nucleus": "¹⁷O", "count": 4, "place_Å": "-3.08 1.37 -2.88", "from_the_nearest_atom_with_the_most_spin_Å": 2.54, "neighbours": "3 Ge at 1.87 to 1.92 Å", "spin_on_each_atom": {"HSE06": 0.032, "DD-PBE0": 0.031, "r²SCAN": 0.052, "PBEsol": 0.062}, "spin_in_its_sphere_in_HSE06": {"s": 0.001, "p": 0.029}, "isotropic_a_MHz": {"HSE06": -1.12, "DD-PBE0": -1.11, "r²SCAN": -1.91, "PBEsol": -1.23}, "core's_part_of_a_in_HSE06_MHz": 1.65, "axial_b_MHz": {"HSE06": -2.16, "DD-PBE0": -2.15, "r²SCAN": -3.18, "PBEsol": -3.52}, "principal_values_in_HSE06_MHz": [-5.44, 1.11, 0.98], "axis_of_b_in_HSE06": "0.79 -0.46 0.39", "quadrupole_coupling_eQVzz/h_MHz": {"HSE06": 7.45, "DD-PBE0": 7.44, "r²SCAN": 6.85, "PBEsol": 6.7}, "η_in_HSE06": 0.05}, {"nucleus": "¹⁷O", "count": 4, "place_Å": "1.35 1.33 2.87", "from_the_nearest_atom_with_the_most_spin_Å": 2.62, "neighbours": "3 Ge at 1.89 to 1.90 Å", "spin_on_each_atom": {"HSE06": 0.032, "DD-PBE0": 0.032, "r²SCAN": 0.047, "PBEsol": 0.043}, "spin_in_its_sphere_in_HSE06": {"s": 0.001, "p": 0.03}, "isotropic_a_MHz": {"HSE06": -1.34, "DD-PBE0": -1.34, "r²SCAN": -1.77, "PBEsol": -0.2}, "core's_part_of_a_in_HSE06_MHz": 1.67, "axial_b_MHz": {"HSE06": -1.98, "DD-PBE0": -1.97, "r²SCAN": -2.56, "PBEsol": -2.16}, "principal_values_in_HSE06_MHz": [-5.3, 0.74, 0.55], "axis_of_b_in_HSE06": "-0.19 0.91 0.38", "quadrupole_coupling_eQVzz/h_MHz": {"HSE06": 7.66, "DD-PBE0": 7.65, "r²SCAN": 7.04, "PBEsol": 6.98}, "η_in_HSE06": 0.16}, {"nucleus": "⁷³Ge", "count": 2, "place_Å": "-0.05 0.05 2.95", "from_the_nearest_atom_with_the_most_spin_Å": 1.93, "neighbours": "6 O at 1.82 to 1.93 Å", "spin_on_each_atom": {"HSE06": -0.009, "DD-PBE0": -0.009, "r²SCAN": -0.01, "PBEsol": -0.005}, "spin_in_its_sphere_in_HSE06": {"s": -0.005, "p": -0.009, "d": -0.001}, "isotropic_a_MHz": {"HSE06": 4.89, "DD-PBE0": 4.84, "r²SCAN": 5.0, "PBEsol": 4.18}, "axial_b_MHz": {"HSE06": -0.1, "DD-PBE0": -0.09, "r²SCAN": -0.08, "PBEsol": -0.05}, "principal_values_in_HSE06_MHz": [5.06, 4.91, 4.7], "axis_of_b_in_HSE06": "0.42 -0.42 0.81", "quadrupole_coupling_eQVzz/h_MHz": {"HSE06": 19.6, "DD-PBE0": 19.6, "r²SCAN": 16.8, "PBEsol": 16.5}, "η_in_HSE06": 0.28}, {"nucleus": "¹⁷O", "count": 2, "place_Å": "-3.07 -3.07 0.00", "from_the_nearest_atom_with_the_most_spin_Å": 4.8, "neighbours": "3 Ge at 1.88 to 1.90 Å", "spin_on_each_atom": {"HSE06": 0.028, "DD-PBE0": 0.028, "r²SCAN": 0.022, "PBEsol": 0.026}, "spin_in_its_sphere_in_HSE06": {"s": 0.001, "p": 0.026}, "isotropic_a_MHz": {"HSE06": -0.86, "DD-PBE0": -0.86, "r²SCAN": -1.07, "PBEsol": -0.75}, "core's_part_of_a_in_HSE06_MHz": 1.45, "axial_b_MHz": {"HSE06": -1.76, "DD-PBE0": -1.76, "r²SCAN": -0.95, "PBEsol": -0.84}, "principal_values_in_HSE06_MHz": [-4.39, 0.96, 0.84], "axis_of_b_in_HSE06": "0.71 0.71 0.00", "quadrupole_coupling_eQVzz/h_MHz": {"HSE06": 8.15, "DD-PBE0": 8.13, "r²SCAN": 7.69, "PBEsol": 7.56}, "η_in_HSE06": 0.16}], "agreement_between_methods": {"about": "Each is against HSE06. The overlap is 1 − Σ|s − s′|/Σ(|s| + |s′|) over all atoms, and is 1 where their spins are the same. The counts and the mean are over the shells above that have a principal value of 5 MHz or more in HSE06, and the mean is of the changes' sizes, in the principal value whose axis lies nearest to that of HSE06's largest. DD-PBE0 has nearly HSE06's share of exact exchange in this host, so their agreement is little test.", "DD-PBE0": {"overlap_of_the_atoms'_spins": 1.0, "shells_with_the_same_sign_of_a": "7 of 7", "same_strongest_shell": true, "mean_change_in_the_largest_principal_value_percent": 0}, "r²SCAN": {"overlap_of_the_atoms'_spins": 0.81, "shells_with_the_same_sign_of_a": "7 of 7", "same_strongest_shell": true, "mean_change_in_the_largest_principal_value_percent": 27}, "PBEsol": {"overlap_of_the_atoms'_spins": 0.72, "shells_with_the_same_sign_of_a": "7 of 7", "same_strongest_shell": true, "mean_change_in_the_largest_principal_value_percent": 47}}, "host_crystal": {"space_group": "P4_2/mnm", "primitive_cell_Å": ["0.0000 0.0000 2.8701", "4.4116 0.0000 0.0000", "0.0000 4.4116 0.0000"], "supercell_matrix": [[3, 0, 2], [-3, 2, 0], [-3, 0, 2]], "nearest_image_Å": 12.3}, "run_times": ["a rough start in PBEsol or PBEsol+U, an HSE06 relaxation, and the couplings in HSE06 and then in the three other methods, in VASP (144 atoms): 7,931 s on 16 vCPUs (AMD EPYC)."]}